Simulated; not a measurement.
{"formula": "CrCoAs2", "space_group": "P-3m1", "property": "magnetic ground state among collinear orders", "method": {"name": "r²SCAN", "program": "dft", "known_error": "On metals of V to Ni other than oxides and halides in our tests, it told rightly whether a magnet has a net moment or is an antiferromagnet in 82 of 96, made strong magnets' net moments 14% too large on average, and gave moments to 13 of 22 that have no magnetic order. Its competing phases and elements may have used any of our builds. Put on one zero, their energies agreed within 0.13 meV per atom in nine of ten, but about one magnetic run in fifty ended in another state."}, "notes": ["The moments are spins alone, and a site's is that within a sphere whose radius is about 0.4 of its atom's shortest bond.", "The polarisation is averaged over about 0.1 eV.", "Moments that are too large can reverse the polarisation's sign, as they do in iron.", "r²SCAN puts the magnetic metals Cr, Fe and Co too low in energy beside many of their compounds, so one that has been made can seem unstable, most of all where that element is among its competing phases.", "In our tests r²SCAN made most magnetic metals' net moments too large, a few by over half. A weak moment can be several times too large, and even a large one may not be real."], "caution": "Some of these results are doubtful; see the notes after them.", "structure": {"cell": {"a": 3.652, "c": 5.22}, "sites": [["Cr", "1a", 0, 0, 0], ["Co", "1b", 0, 0, 0.5], ["As", "2d", "1/3", "2/3", 0.2765]], "relaxed_in": "r²SCAN", "starting_structure": "a calculated one from the Open Quantum Materials Database"}, "values": {"magnetic_order": "ferromagnetic", "kind_of_order_is_decided_in_this_method": true, "net_moment_μB_per_formula_unit": 3.3, "magnetisation_T": 0.64, "site_moments_μB": {"Cr": 2.91, "Co": 0.56, "As": -0.14}, "spin_polarisation_at_fermi_level_percent": 59, "list_of_orders": [{"order": "parallel spins", "energy_meV_per_magnetic_atom": 0}, {"order": "spins opposed in 1/3 of the Cr–Cr pairs at 3.65 Å, none at 5.23 Å and 2/3 at 6.32 Å", "energy_meV_per_magnetic_atom": 52}, {"order": "spins opposed in none of the Cr–Cr pairs at 3.65 Å, all at 5.23 Å and none at 6.32 Å", "energy_meV_per_magnetic_atom": 65}, {"order": "spins opposed in 2/3 of the Cr–Cr pairs at 3.65 Å, none at 5.23 Å and 2/3 at 6.32 Å", "energy_meV_per_magnetic_atom": 81}]}, "ground_state": {"method": "r²SCAN", "program": "dft", "energy_above_hull_meV_per_atom": 14}, "notes_on_the_results": {"notes": ["By their coarse meshes of k-points, the list's energies can be several meV off.", "The crystal's relaxation began in space group P2_1/m with 8 atoms in the primitive cell, and ended within 0.03 Å of the higher symmetry of space group P-3m1.", "This is the lowest state found from 23 collinear starts. The list's distances and energies, per Cr or Co atom, are from rougher runs with fewer k-points, on the structure relaxed from parallel spins. With the two compared states relaxed and with the full k-points, the best other state of short period (spins opposed in none of the pairs at 3.65 Å, all at 5.23 Å and none at 6.32 Å) lies 58 meV per Cr or Co atom higher. An order that turns over less often, as with two layers up and two down, or unevenly, as with one spin in four, lies closer to parallel spins, at +32 meV per Cr or Co atom with the full k-points, but isn't counted as the best other state. The list leaves out further states, from +81 up."]}}